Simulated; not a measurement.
{"material": "amorphous Nb₅₀Hf₂₅La₂₅ oxide", "nominal_atomic_percent": {"Hf": 8.0, "La": 8.0, "Nb": 16.0, "O": 68.0}, "how_its_cells_were_made": "The learned potential PET-MAD-S 1.6 cooled 6 melts of about 100 atoms (starting temperature 4300 to 4500 K) at 94 to 99 K/ps, with its pressure corrected to DFT's, to 45% of their starting temperature, and then to 300 K in a few ps. VASP, in r²SCAN+rVV10 without spin, then relaxed each glass's atoms and volume at 0 K. Springs kept the hot anions from pairing. So fast a quench leaves more disorder than a real glass has, and the composition may really crystallise or unmix.", "cell": "Number 6 of 6. One cell's values scatter about the glass's.", "atoms_in_the_cell": {"Hf": 8, "La": 8, "Nb": 16, "O": 68}, "structure": {"method": "A learned potential's quench, last relaxed in r²SCAN+rVV10 by our DFT code.", "cubic_cell_side_angstrom": 11.305, "positions_angstrom": {"Hf": [[8.41, 4.74, 1.25], [9.07, 10.43, 5.13], [4.77, 5.96, 5.63], [6.54, 6.8, 2.99], [8.1, 10.07, 10.23], [9.56, 7.71, 3.36], [8.32, 6.51, 9.34], [10.16, 0.93, 7.66]], "La": [[7.45, 3.54, 7.2], [6.49, 10.29, 2.12], [1.89, 2.79, 9.87], [4.15, 4.63, 1.69], [3.11, 8.31, 7.7], [3.37, 1.02, 2.09], [2.48, 0.56, 7.2], [6.48, 1.95, 10.88]], "Nb": [[0.33, 2.5, 4.53], [5.13, 2.41, 4.84], [4.27, 10.79, 9.81], [5.45, 7.57, 11.19], [3.19, 9.26, 4.38], [6.62, 10.89, 7.48], [0.64, 5.03, 0.82], [0.33, 9.96, 2.29], [1.43, 6.09, 4.23], [9.86, 3.41, 9.68], [0.22, 0.29, 10.92], [10.98, 8.35, 10.91], [7.67, 7.71, 6.61], [4.77, 5.18, 9.17], [10.89, 8.41, 7.27], [8.04, 1.95, 3.6]], "O": [[4.64, 11.03, 0.35], [10.96, 6.59, 4.19], [1.8, 5.52, 2.47], [0.97, 9.6, 0.37], [9.45, 7.25, 7.67], [0.95, 7.64, 6.43], [4.07, 3.06, 3.52], [6.56, 7.08, 5.13], [1.92, 10.44, 3.08], [6.93, 8.76, 11.29], [10.98, 0.19, 1.7], [7.69, 0.05, 0.38], [6.34, 1.27, 6.92], [0.4, 0.3, 9.0], [4.19, 5.92, 10.87], [7.23, 3.05, 4.89], [3.23, 4.29, 8.84], [0.12, 4.45, 10.33], [6.41, 6.44, 9.91], [2.1, 7.87, 3.67], [6.06, 1.23, 3.56], [4.59, 6.41, 7.73], [11.12, 2.69, 8.36], [4.83, 10.25, 7.66], [7.7, 8.53, 3.08], [0.69, 6.82, 0.05], [5.22, 7.86, 1.77], [6.5, 5.55, 1.32], [2.42, 9.99, 5.93], [10.07, 10.27, 10.78], [4.45, 10.23, 3.42], [8.73, 2.12, 8.63], [3.89, 1.3, 5.57], [10.77, 1.96, 10.91], [5.21, 4.02, 6.07], [2.05, 3.79, 0.63], [9.04, 0.94, 5.95], [3.87, 1.22, 9.24], [7.29, 6.0, 7.33], [7.27, 9.85, 5.95], [2.67, 10.18, 8.99], [9.88, 2.47, 3.82], [7.19, 8.54, 8.2], [6.28, 11.03, 9.51], [6.01, 3.78, 9.13], [8.41, 3.35, 10.97], [10.47, 4.49, 1.71], [9.11, 4.77, 8.62], [9.23, 8.2, 10.1], [10.57, 10.21, 6.72], [0.37, 8.44, 9.01], [8.35, 0.03, 3.47], [2.8, 5.81, 5.5], [1.47, 1.9, 3.3], [5.0, 5.7, 3.66], [8.52, 10.9, 8.36], [1.96, 0.82, 0.08], [9.0, 5.89, 11.1], [4.42, 8.63, 10.1], [0.45, 1.44, 6.12], [9.21, 8.26, 5.45], [4.16, 8.07, 5.49], [7.71, 2.89, 2.06], [8.47, 6.03, 2.94], [10.43, 8.31, 1.61], [0.78, 4.25, 4.84], [4.71, 2.6, 0.8], [10.49, 9.64, 3.81]]}}, "density": {"method": "The volume that VASP's r²SCAN+rVV10 gave after the learned potential's quench.", "known_error": "It was 4% from the measured density (root mean square) in 45 oxide glasses and dense films.", "g_per_cm3": 5.88}, "thermal_conductivity": {"method": "Calculated by the harmonic theory of Allen and Feldman, in r²SCAN+rVV10 without spin, by our plane-wave PAW DFT code. That relaxed the cell's atoms again at its volume, to 0.003 eV/Å, and found its force constants by perturbation theory, at 500 eV and Γ. They were interpolated to 4×4×4 wavevectors, with the long-ranged forces of the Born charges. A mode's diffusivity sums its couplings to the others by the heat flux, and we gave that sum's delta function a Gaussian's standard deviation of 1 meV, which is four spacings of the lower half of the modes. The modes have Bose–Einstein statistics, and the structure is frozen at every temperature. Anharmonicity, the long free paths of sound waves, any electrons' heat and a film's interfaces are left out.", "known_error": "It usually reads low, and it failed its check on films. For about 55 bulk oxide glasses at room temperature, it gave a median 0.8 of the measured value, and 0.65 to 1.1 for eight in ten. About a quarter of those were measured as diffusivities, which we multiplied by our own heat capacities. For 19 oxide and nitride films the median was 0.8 too, but that range was 0.5 to 1.6, and it predicted the changes between one laboratory's films no better than assuming none. In–Zn and In–Ga–Zn oxides read 0.45 to 0.75, and no oxide of Hf or Zr could be checked. Other temperatures are nearly unchecked, and the cold values can be much lower still, as Si₃N₄'s was at 100 K.", "cautions": ["Some of these results are doubtful; see the notes after them."], "at_300_k_w_per_m_k": 0.692, "along_x_y_and_z_at_300_k_w_per_m_k": [0.625, 0.736, 0.713], "by_temperature_w_per_m_k": {"100 K": 0.371, "150 K": 0.493, "200 K": 0.581, "250 K": 0.645, "300 K": 0.692, "400 K": 0.752, "500 K": 0.786, "600 K": 0.807}, "notes_on_the_results": {"cautions": ["In this cell, some interpolated modes away from Γ are imaginary, and are left out."]}}, "dielectric_response": {"method": "Perturbation theory in r²SCAN+rVV10 by our DFT code, on a shifted 2×2×2 mesh, with the ions' part from the harmonic modes at Γ. One soft mode can dominate that part in a cell.", "known_error": "These weren't themselves checked against measurements. In 356 oxide cells both constants were a median 2% above those of a method in VASP, whose static constant erred by about 25% against measured oxides. That one was 1.6 to 1.8 times too high for five of nine films with much La or Zr, and only 0.4 to 0.6 of the four highest measured constants, those of Nb₂O₅, SrTa₂O₆, LaLuO₃ and a bismuth borate.", "electronic_dielectric_constant": 4.29, "static_dielectric_constant": 20.3, "mean_born_charges_e": {"Hf": 5.13, "La": 4.49, "Nb": 5.63, "O": -2.46}}, "run_times": ["r²SCAN+rVV10 relaxation, perturbation theory with a field and Allen–Feldman sums in our DFT code (100 atoms): 632 s on 16 vCPUs (AMD EPYC)."]}